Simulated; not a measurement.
{"formula": "Nb2RuIr", "space_group": "P4/mmm", "property": "relaxed structure and formation energy", "method": {"name": "r²SCAN", "program": "dft", "known_error": "On alloys and other crystals with few anions or none in our tests, it missed measured formation enthalpies by 0.05 eV per atom and volumes by 1.5% on average. Its competing phases and elements may have used any of our builds. Put on one zero, their energies agreed within 0.13 meV per atom in nine of ten, but about one magnetic run in fifty ended in another state."}, "notes": ["A learned potential took the relaxation's first steps, and DFT finished it. No distortion of lower symmetry was looked for, except any that an order of spins or orbitals brings, so the crystal may be unstable against one.", "The values with spin–orbit coupling rest on a further run, with no atom moved. All the others leave it out.", "The hull is built from a list of measured and predicted phases of these elements, in the same method. Most of those were relaxed by a learned potential and then loosely by DFT, which in a few left the potential's cell as it was.", "In our tests the cohesive energies of 22 transition metals missed by 0.4 eV per atom on average, and a compound carries its elements' errors in proportion.", "The states at the Fermi level are averaged over about 0.1 eV.", "The formation energy is relative to bcc Nb, hcp Ru and fcc Ir.", "Our list of phases has no other structure of this formula, so none was compared."], "structure": {"cell": {"a": 4.142, "c": 3.693}, "sites": [["Nb", "2e", 0, 0.5, 0.5], ["Ru", "1a", 0, 0, 0], ["Ir", "1c", 0.5, 0.5, 0]], "relaxed_in": "r²SCAN", "before_relaxation": {"source": "a calculated one from the Alexandria database", "space_group": "P4/mmm", "cell": {"a": 4.149, "c": 3.75}, "sites": [["Nb", "2e", 0, 0.5, 0.5], ["Ru", "1a", 0, 0, 0], ["Ir", "1c", 0.5, 0.5, 0]]}}, "values": {"formation_energy_eV_per_atom": -0.378, "energy_above_hull_meV_per_atom": 83, "cohesive_energy_eV_per_atom": 6.95, "band_gap_eV": 0.0, "states_at_fermi_level_per_eV_per_atom": 1.01, "unenhanced_sommerfeld_coefficient_mJ_per_K2_per_mol_of_atoms": 2.39, "density_g_per_cm3": 12.56, "volume_Å3_per_atom": 15.84, "magnetic_order": "none", "formation_energy_with_spin_orbit_eV_per_atom": -0.379, "band_gap_with_spin_orbit_eV": 0.0, "states_at_fermi_level_with_spin_orbit_per_eV_per_atom": 1.04, "dimensions_of_bonding": 3, "is_polar": false, "nearest_neighbours_Å": {"Nb–Ir": 2.77, "Nb–Ru": 2.77}, "neighbours": {"Nb": "4 Ru at 2.77 Å, 4 Ir at 2.77 Å and 4 Nb at 2.93 Å [cuboctahedron]", "Ru": "8 Nb at 2.77 Å and 4 Ir at 2.93 Å [cuboctahedron]", "Ir": "8 Nb at 2.77 Å and 4 Ru at 2.93 Å [cuboctahedron]"}, "shortest_distances_of_other_pairs_Å": {"Ru–Ru": 3.69, "Ir–Ir": 3.69}, "lowest_mixture_of_other_formulas": [{"formula": "Nb2RuIr3", "space_group": "Cmmm", "share_of_atoms": 0.375, "formation_energy_eV_per_atom": -0.595, "structure_is_from": "Alexandria"}, {"formula": "NbRu", "space_group": "Immm", "share_of_atoms": 0.375, "formation_energy_eV_per_atom": -0.309, "structure_is_by_analogy": true}, {"formula": "Nb3Ir", "space_group": "Pm-3n", "share_of_atoms": 0.25, "formation_energy_eV_per_atom": -0.487, "structure_is_from": "the Materials Project"}], "energy_above_that_mixture_meV_per_atom": 83}, "notes_on_the_results": {"notes": ["No lower state came from starting with parallel or opposed spins."]}, "run_times": {"relaxation_and_ground_state": ["The learned potential PET-MAD, first guess at the structure, which DFT may not use (4 atoms): 14 s on 4 vCPUs (AMD EPYC).", "r²SCAN single point, 19 runs: from 5 s (4 atoms, 490 k-points, light settings) to 19 s (8 atoms, 288 k-points, spin-polarised, light settings) on 4 vCPUs (AMD EPYC), summing to 3.0 min.", "r²SCAN relaxation (4 atoms, 588 k-points, 4 steps): 9 s on 4 vCPUs (AMD EPYC).", "r²SCAN relaxation (4 atoms, 3,380 k-points, 5 steps): 12 s on 16 vCPUs (AMD EPYC).", "r²SCAN single point with band energies (4 atoms, 686 k-points, bands at 312 k-points): 11 s on 4 vCPUs (AMD EPYC).", "r²SCAN single point with density of states (4 atoms, 2,304 k-points): 14 s on 4 vCPUs (AMD EPYC).", "r²SCAN+SOC single point with density of states (4 atoms, 2,304 k-points): 17 s on 16 vCPUs (AMD EPYC).", "Together these used 23 vCPU-minutes."]}}